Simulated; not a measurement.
{"formula": "Zr2Fe12P7", "space_group": "P-6", "property": "plasma frequency and Fermi velocity", "method": {"name": "r²SCAN", "program": "The DFT code and BoltzTraP2 26.3.1", "known_error": "In our tests on 28 metals, its plasma frequencies missed the measured ones by 13% in the median and were mostly too high, most of all in the magnets Fe and FeSn, at 1.7 and 2.6 times the measured."}, "notes": ["BoltzTraP2 interpolated the bands from 871 irreducible k-points. The sums over the Fermi surface are at 300 K, without spin–orbit coupling. The plasma frequency is Drude's, unscreened. All electrons are taken to have one mean free path λ, which isn't calculated. Correlations that make electrons heavier are left out.", "These are the figures of the magnetic order that is given, and can change much with that order.", "The remaining notes are on the crystal's structure and ground state.", "r²SCAN puts the magnetic metals Cr, Fe and Co too low in energy beside many of their compounds, so one that has been made can seem unstable, most of all where that element is among its competing phases.", "r²SCAN can give a metal moments that are too large, or that the real one lacks, and can choose the wrong order."], "caution": "Some of these results are doubtful; see the notes after them.", "structure": {"cell": {"a": 8.845, "c": 3.637}, "sites": [["Zr", "1a", 0, 0, 0], ["Zr", "1d", "1/3", "2/3", 0.5], ["Fe", "3j", 0.0919, 0.3937, 0], ["Fe", "3j", 0.3859, 0.2105, 0], ["Fe", "3k", 0.052, 0.7687, 0.5], ["Fe", "3k", 0.5472, 0.1178, 0.5], ["P", "1e", "2/3", "1/3", 0], ["P", "3j", 0.0845, 0.6385, 0], ["P", "3k", 0.2574, 0.0431, 0.5]], "relaxed_in": "r²SCAN", "starting_structure": "a measured one from the Crystallography Open Database"}, "values": {"plasma_frequency_eV": 1.07, "rms_fermi_velocity_1e5_m_per_s": 1.41, "resistivity_times_mean_free_path_1e-16_ohm_m2": 72.8, "lowest_plasma_frequency_eV": 0.38, "highest_plasma_frequency_eV": 1.78, "resistivity_times_mean_free_path_along_best_axis_1e-16_ohm_m2": 28.6, "resistivity_times_mean_free_path_along_worst_axis_1e-16_ohm_m2": 325}, "ground_state": {"method": "r²SCAN", "program": "dft", "energy_above_hull_meV_per_atom": 9, "magnetic_order": "antiferromagnetic", "kind_of_order_is_decided_in_this_method": false}, "notes_on_the_results": {"notes": ["The plasma frequency is 0.38 eV in the ab plane and 1.78 along c, with a root mean square of 1.07. On their own k-mesh, these sums have 0.26 states per eV and atom at the Fermi level.", "The resistivity times λ is 325 × 10⁻¹⁶ Ω m² in the ab plane and 28.6 along c, with a harmonic mean of 72.8.", "Its free electrons move almost only along one direction. Such a metal often opens a gap by a Peierls distortion, which needs a larger cell or less symmetry than the relaxation allows.", "The remaining notes are on the crystal's structure and ground state.", "The magnetic order is undecided, since the lowest states are too close to rank with confidence."]}, "run_times": {"this_property": ["r²SCAN single point with band energies, 14 runs (42 atoms, 252 k-points, spin-polarised): from 6.0 min (bands at 55 k-points) to 15 min (bands at 160 k-points) on 16 vCPUs, summing to 2.3 h.", "BoltzTraP2, band interpolation and Boltzmann transport, 4 runs (42 atoms, 32 bands): from 4 s (55 irreducible k-points) to 12 s (871 irreducible k-points) on 4 vCPUs (AMD EPYC), summing to 26 s.", "Together these used 37 vCPU-hours."]}}